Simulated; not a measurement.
{"formula": "BaNb7O9", "space_group": "P4/mmm", "property": "surface energy and work function", "of": {"face": "(1 0 0)", "terminations": ["BaNb2O5, with Nb5O4 at 2.10 Å beneath it as cut", "Nb5O4, with BaNb2O5 at 2.10 Å beneath it as cut"]}, "method": {"name": "r²SCAN on a slab", "program": "dft", "known_error": "In our r²SCAN tests, work functions were 0.2 eV too low on average and up to 0.7 (37 faces of 16 crystals), and five elements' mean surface energies within 21% of measurement; compounds' are untested."}, "notes": ["The surface stress is rough: in our test on one face of a metal, it went from 0.8 to 1.9 N/m with the mesh and the thickness.", "The cut breaks 15.3 Nb–Nb (2.89 to 3.00 Å), 9.6 Nb–O (2.10 Å) and 7.6 Ba–O (2.90 to 2.97 Å) bonds per nm², for the two new faces together.", "The slab's two sides differ, so its energy and stress are their means, and any pair of numbers is in the order of the terminations.", "The slab is bare and stoichiometric. A learned potential (PET-OMat) chose its cut and starting positions, from which r²SCAN relaxed it, with its middle held. A reconstruction may have been missed, and no other thickness was tried."], "structure": {"cell": {"a": 4.2, "c": 12.451}, "sites": [["Ba", "1a", 0, 0, 0], ["Nb", "1d", 0.5, 0.5, 0.5], ["Nb", "2h", 0.5, 0.5, 0.1684], ["Nb", "4i", 0, 0.5, 0.3284], ["O", "1c", 0.5, 0.5, 0], ["O", "2e", 0, 0.5, 0.5], ["O", "2g", 0, 0, 0.3344], ["O", "4i", 0, 0.5, 0.1609]], "relaxed_in": "r²SCAN", "starting_structure": "a measured one from the Crystallography Open Database", "slab": {"atoms": 51, "thickness_A": 12.6, "surface_cell": {"a": 4.2, "b": 12.45, "gamma": 90.0}}}, "values": {"mean_surface_energy_J_per_m2": 1.5, "work_function_eV": [2.41, 3.09], "mean_tensile_surface_stress_averaged_over_directions_N_per_m": 3.0, "outer_atoms_move_out_from_slab_middle_A": [{"Ba": -0.17, "Nb": -0.1, "O": -0.01}, {"Nb": -0.06, "O": {"least": -0.12, "greatest": 0.4}}]}, "ground_state": {"method": "r²SCAN", "program": "dft", "energy_above_hull_meV_per_atom": 0, "magnetic_order": "none"}, "run_times": {"this_property": ["The learned potential PET-OMat, first guess at the structure, which DFT may not use (17 atoms): 11 s on 4 vCPUs (AMD EPYC).", "The learned potential PET-OMat, screening and relaxations of candidate slabs, 3 runs (at most 112 atoms): from 36 s (1 face) to 4.4 min (12 faces) on 16 vCPUs (AMD EPYC), summing to 7.2 min.", "r²SCAN relaxation in a fixed cell, 4 runs (cell with vacuum): from 24 s (17 atoms, 81 k-points, 6 steps) to 14 min (102 atoms, 15 k-points, 8 steps) on 16 vCPUs (AMD EPYC), summing to 28 min.", "r²SCAN single point (17 atoms, 169 k-points, cell with vacuum): 66 s on 4 vCPUs (AMD EPYC).", "r²SCAN single point, 7 runs: from 9 s (17 atoms, 1,014 k-points) to 3.1 min (102 atoms, 35 k-points, cell with vacuum) on 16 vCPUs, summing to 7.5 min.", "Together these used 11 vCPU-hours.", "These runs were for 4 cuts of its faces together."]}}